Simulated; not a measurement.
{"formula": "CaY2Ge2", "space_group": "P4/mbm", "property": "relaxed structure and formation energy", "method": {"name": "r²SCAN", "program": "dft", "known_error": "On alloys and other crystals with few anions or none in our tests, it missed measured formation enthalpies by 0.05 eV per atom and volumes by 1.5% on average. Its competing phases and elements may have used any of our builds. Put on one zero, their energies agreed within 0.13 meV per atom in nine of ten, but about one magnetic run in fifty ended in another state."}, "notes": ["A learned potential took the relaxation's first steps, and DFT finished it. No distortion of lower symmetry was looked for, except any that an order of spins or orbitals brings, so the crystal may be unstable against one.", "The hull is built from a list of measured and predicted phases of these elements, in the same method. Most of those were relaxed by a learned potential and then loosely by DFT, which in a few left the potential's cell as it was.", "In our tests the cohesive energies of 22 transition metals missed by 0.4 eV per atom on average, and a compound carries its elements' errors in proportion.", "The states at the Fermi level are averaged over about 0.1 eV.", "The formation energy is relative to fcc Ca, hcp Y (ferromagnetic in r²SCAN, unlike the real metal; the moments lower that metal by about 40 meV per Y atom) and diamond Ge.", "Our list of phases has no other structure of this formula, so none was compared."], "values": {"formation_energy_eV_per_atom": -0.838, "energy_above_hull_meV_per_atom": 88, "cohesive_energy_eV_per_atom": 4.45, "band_gap_eV": 0.0, "states_at_fermi_level_per_eV_per_atom": 0.3, "unenhanced_sommerfeld_coefficient_mJ_per_K2_per_mol_of_atoms": 0.7, "density_g_per_cm3": 4.88, "volume_Å3_per_atom": 24.74, "magnetic_order": "none", "dimensions_of_bonding": 3, "is_polar": false, "nearest_neighbours_Å": {"Ge–Ge": 2.54, "Ca–Ge": 3.03, "Y–Ge": 3.08}, "neighbours": {"Ca": "4 Ge at 3.03 Å and 8 Y at 3.53 Å", "Y": "6 Ge (2 at 3.08 and 4 at 3.14 Å) and 4 Ca at 3.53 Å", "Ge": "1 Ge at 2.54 Å, 2 Ca at 3.03 Å and 6 Y (2 at 3.08 and 4 at 3.14 Å)"}, "shortest_distances_of_other_pairs_Å": {"Y–Y": 3.78}, "lowest_mixture_of_other_formulas": [{"formula": "Y4Ge3", "space_group": "I-43d", "share_of_atoms": 0.7, "formation_energy_eV_per_atom": -1.013, "structure_is_by_analogy": true}, {"formula": "Ca2Ge", "space_group": "Pnma", "share_of_atoms": 0.3, "formation_energy_eV_per_atom": -0.723, "structure_is_from": "the Materials Project"}], "energy_above_that_mixture_meV_per_atom": 88}, "structure": {"cell": {"a": 7.576, "c": 4.309}, "sites": [["Ca", "2a", 0, 0, 0], ["Y", "4h", 0.1765, 0.6765, 0.5], ["Ge", "4g", 0.3814, 0.8814, 0]], "relaxed_in": "r²SCAN", "before_relaxation": {"source": "a guess, made by putting other elements into another crystal's structure, and relaxing or resizing it with learned potentials", "space_group": "P4/mbm", "cell": {"a": 7.626, "c": 4.293}, "sites": [["Ca", "2a", 0, 0, 0], ["Y", "4h", 0.1765, 0.6765, 0.5], ["Ge", "4g", 0.382, 0.882, 0]]}}, "notes_on_the_results": {"notes": ["The relaxed crystal is itself among the listed phases, one built by analogy with a form of Y₂MgGe₂.", "No lower state came from starting with parallel spins.", "Its electrons could fill whole bands, but these overlap the next by at least 0.72 eV."]}, "run_times": {"relaxation_and_ground_state": ["The learned potential PET-MAD, first guess at the structure, which DFT may not use (10 atoms): 11 s on 4 vCPUs (Intel Xeon).", "r²SCAN single point, 5 runs (10 atoms): from 14 s (128 k-points, light settings) to 24 s (350 k-points) on 4 vCPUs, summing to 92 s.", "r²SCAN relaxation (10 atoms, 160 k-points, 4 steps): 7 s on 16 vCPUs (AMD EPYC).", "r²SCAN single point with band energies (10 atoms, 180 k-points, bands at 109 k-points): 7 s on 16 vCPUs (AMD EPYC).", "Together these used 11 vCPU-minutes."]}}